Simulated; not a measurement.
{"property": "capture of carriers at a defect's level", "host": "monoclinic ZrO₂", "formula": "ZrO2", "space_group": "P2_1/c", "defect": "Pt on a site of Zr", "symbol": "Pt_Zr", "level": "(-1/-2)", "method": "Every value is calculated by DFT, and not measured, in our plane-wave PAW DFT code. Each is under its method's name: the screened hybrid HSE06; DD-r²SCAN, which is r²SCAN with a share of 1/ε∞ = 0.206 of unscreened exact exchange; the middle-range hybrid HISS; or plain r²SCAN, whose gap is too narrow. The cell has 144 sites, on r²SCAN's lattice, with one mean-value k-point and smooth cutoffs centred on 510 eV (HSE06 and HISS) and 570 eV (DD-r²SCAN and r²SCAN). Each charge's start came from a search of many sites, shapes and spins in r²SCAN and HSE06. HSE06 relaxed those starts. To find two states that a downhill path joins, one charge's structure is then given the other charge and relaxed. Each method relaxed both states at those spins, and followed each along the line through the minima, with closed shells kept unpolarised. Lower electronic states were searched for at both minima's structures, and not at the other points. The points take a looser SCF tolerance than the default, which moved a test's energy by under 0.2 meV. Where the carrier leaves its orbital on the defect, the difference of the two curves is extended as a straight line. Levels have Kumagai and Oba's correction (Phys. Rev. B 89, 195205), and count from that method's own band edges. The ions beyond the cell are added, as a second vibration that a point charge displaces, to the relaxation energies, Huang–Rhys factors, light, barriers and cross-sections. Cross-sections follow Alkauskas, Yan and Van de Walle (Phys. Rev. B 90, 075202), on each method's anharmonic curves. All take HSE06's electron–phonon coupling with the bands within 26 meV of the edge, uncorrected for the cell's charge, and a point charge's Sommerfeld factor at HSE06's harmonic mean mass. That analysis is by our own code. There is no spin–orbit coupling, dispersion term, vibrational entropy or narrowing of the gap by vibrations.", "lab_check": {"result": "This kind missed most of the marks that were set before it was compared with measurements. Only its levels passed. The figures are HSE06's, mostly for Si, Ge and GaN, and no gate oxide or silicon nitride was checked.", "levels": "Passed in HSE06 and DD-r²SCAN, and missed in the other two. 55 of 57 were found, and missed by 0.13 eV on average (10% of the gap), and by up to 0.67. DD-r²SCAN's missed by 0.13, HISS's by 0.18 and r²SCAN's by 0.28. Differences within a host missed by 0.14 eV, which is 90% of their mean size, though those over 0.2 eV had the right sign in 93% of pairs. The only three in oxides (Ga₂O₃ and ZnO) were all about 0.4 eV too shallow (34 to 71% of their depth). HSE06's gaps of GaN and AlN are 8% too narrow, and the other hybrids' 5 to 16% too wide. Oxides' gaps may be further off.", "relaxation_energies": "Missed. 20 were too large by 0.17 eV on average (53% of the measured mean), as an offset and not a factor, and the other hybrids' were larger still. In GaN about 0.07 eV of that comes from how the measured ones are defined. Changes within a host were good to 28%, and those over 0.1 eV had the right sign in 96% of pairs. Ten phonon energies were 37% too low, largely as they leave out the ions beyond the cell.", "light": "Missed. All 16 energies were too low, by 0.45 eV on average (17%; DD-r²SCAN's missed by 12% and HISS's by 11%) and by up to 1.3 in ZnO, though changes over 0.2 eV within a host all had the right sign. Ten widths in GaN were within 11% on average, but their order was unreliable.", "cross_sections": "Missed badly. 30 of 44 got a value. The 16 that release under three times their relaxation energy were off by a median factor of 10, and by up to 10⁵. The other 14 were off by a median factor of about 6,000, and by up to 10¹⁰ or more, nearly all too low, as were all 7 at attractive centres.", "barriers": "Missed. The cross-sections' own had a value for only 11, which missed by 0.02 eV on average, or as much as their size. Of the 16 classical barriers on the curves, 8 were under 0.1 eV, and the rest were 0.12 to 2.3 eV. So a high barrier or a small cross-section here doesn't show that the real capture is slow."}, "known_error": "A random sample, of 69 levels of 25 defects, was repeated in HSE06 in a cell about twice as large, at one k-point. In gaps over 2 eV the levels moved by 0.3% of the gap on average, the relaxation energies by 1.5% of their mean and the barriers by 5% of theirs. In narrower gaps those were 1.3%, 7% and 27%, the last mostly in a few cases. Cross-sections typically moved under twofold, but at worst by over 10⁵ (in Ge). By the later, fuller set of those repeats, about one in nine distances between the minima, and one in seven Huang–Rhys factors, moved by 10% or more. Searching 26 crossings in all coordinates changed their barriers by about 20% of their mean, and lowered 5 by over 0.1 eV. In a small cell, VASP's HSE06 repeated 172 sums of the two relaxation energies to 0.3% of their mean in the wider gaps, and to 0.5% in the narrower. In one more it ended in another electronic state, and was 55% higher. A barrier that rests on an extended curve is rough. Searching 47 defects again, with three times the random moves, found a state that was over 0.1 eV lower at 5 of their 154 stable charges (3%), all in oxides.", "definitions": "Q is the mass-weighted distance along the straight line from the higher charge's minimum (x = 0) to the lower's (x = 1). A charge's relaxation energy is its energy at the other's structure above its own minimum. Its phonon energy is from the cell's curvature along Q about that minimum, and its Huang–Rhys factor counts the phonons in its relaxation. A barrier on the curves is the least classical energy at which the two states meet, with the carrier at its band's edge. Tunnelling or a crossing off the line can make a real activation energy far lower, and a repulsive centre's field adds to it. Marcus's is (released − λ)²/4λ, for the mean relaxation energy λ, where the two are within twofold. A capture is inverted if it releases more than the final charge's relaxation energy. Light's energies are vertical ones, between the level and that band's edge. They're given where they lie in the gap and both charges keep the carrier on the defect, and don't show that it glows. A width is at half height, for a Gaussian. It takes one vibration along the line for all those in the cell, and so is narrower than they would give wherever soft and stiff ones both take part. A cross-section is for direct capture by many phonons alone, into one final structure, and is the coefficient over √(3kT/m), with the density-of-states mass. It leaves out capture through excited or hydrogen-like states, other vibrations, Auger capture and light, so a real one can be far larger. The carrier is taken to be in its band, though many oxides trap holes by themselves. A host's atom between the sites, with an empty site beside it, has sometimes just swung aside by about 1 Å, with its bonds whole. A small v is a vacancy.", "notes_with_values_in_HSE06_unless_they_name_another_method": ["In this host HSE06 traps a hole with no defect, about 0.18 eV from its band's edge. So a defect binds one only by as much as its level is deeper than that.", "Some of these results are doubtful; see the notes after them."], "band_gap_eV": {"HSE06": 5.29, "DD-r²SCAN": 6.01, "HISS": 6.14, "r²SCAN": 4.15}, "level_above_valence_band_eV": {"HSE06": 3.78, "DD-r²SCAN": 4.23, "HISS": 4.42, "r²SCAN": 3.19}, "distance_between_the_minima_u½Å": {"HSE06": 2.84, "DD-r²SCAN": 2.79, "HISS": 2.71, "r²SCAN": 2.79}, "longest_move_of_an_atom_Å": {"HSE06": 0.4, "DD-r²SCAN": 0.4, "HISS": 0.39, "r²SCAN": 0.39}, "part_of_each_relaxation_energy_from_ions_beyond_the_cell_eV": 0.27, "states": [{"charge": -1, "net_spin_μB": 1, "structure_in_HSE06": "One Pt lies 0.33 Å from a 7-fold site of Zr, with 6 O at 1.98 to 2.29 Å.", "relaxation_energy_eV": {"HSE06": 1.24, "DD-r²SCAN": 1.27, "HISS": 1.31, "r²SCAN": 1.16}, "phonon_energy_meV": {"HSE06": 35, "DD-r²SCAN": 36, "HISS": 38, "r²SCAN": 34}, "Huang_Rhys_factor": {"HSE06": 31.0, "DD-r²SCAN": 31.0, "HISS": 31.0, "r²SCAN": 29.0}}, {"charge": -2, "net_spin_μB": 0, "structure_in_HSE06": "One Pt lies 0.41 Å from a 7-fold site of Zr, with 5 O at 1.99 to 2.56 Å.", "relaxation_energy_eV": {"HSE06": 1.16, "DD-r²SCAN": 1.19, "HISS": 1.29, "r²SCAN": 0.97}, "phonon_energy_meV": {"HSE06": 29, "DD-r²SCAN": 30, "HISS": 32, "r²SCAN": 27}, "Huang_Rhys_factor": {"HSE06": 34.0, "DD-r²SCAN": 34.0, "HISS": 35.0, "r²SCAN": 29.0}}], "electron_capture": {"reaction": "Pt_Zr(-1) + e⁻ → Pt_Zr(-2)", "centre": "repulsive", "energy_released_eV": {"HSE06": 1.51, "DD-r²SCAN": 1.78, "HISS": 1.72, "r²SCAN": 0.96}, "barrier_on_the_curves_eV": {"HSE06": 0.03, "HISS": 0.04, "r²SCAN": 0.0}, "Marcus's_barrier_eV": {"HSE06": 0.02, "DD-r²SCAN": 0.06, "HISS": 0.03, "r²SCAN": 0.0}, "emitted_light_eV": {"HSE06": 0.35, "DD-r²SCAN": 0.59, "HISS": 0.43}, "absorbed_light_that_frees_the_carrier_eV": {"HSE06": 2.75, "DD-r²SCAN": 3.04, "HISS": 3.03, "r²SCAN": 2.12}, "doubts_on_the_cross_section": "With the coupling at Pt_Zr(-1) instead, HSE06 gives 1.2e-18 cm².", "direct_multiphonon_cross_section_at_300_K_cm²": {"HSE06": 1.5e-17, "DD-r²SCAN": 3.3e-18, "HISS": 9.7e-18, "r²SCAN": 3.5e-17}, "its_range_among_the_hybrids_in_decades": 0.7, "in_HSE06": {"coupling_eV_per_u½Å": 0.0092, "coupling_taken_at": "Pt_Zr(-2)", "Sommerfeld_factor_at_300_K": 0.012, "coefficient_at_300_K_cm³_per_s": 9.8e-11, "cross_section_cm²": {"150 K": 3.5e-18, "450 K": 2.8e-17}, "its_activation_energy_near_300_K_eV": 0.05}}, "hole_capture": {"reaction": "Pt_Zr(-2) + h⁺ → Pt_Zr(-1)", "centre": "attractive", "energy_released_eV": {"HSE06": 3.78, "DD-r²SCAN": 4.23, "HISS": 4.42, "r²SCAN": 3.19}, "barrier_rests_on_an_extended_curve_in": "r²SCAN", "Marcus's_barrier_eV": {"HSE06": 1.39, "DD-r²SCAN": 1.84, "HISS": 1.87, "r²SCAN": 1.06}, "emitted_light_eV": {"HSE06": 2.54, "DD-r²SCAN": 2.97, "HISS": 3.11, "r²SCAN": 2.03}, "its_width_at_0_K_eV": {"HSE06": 0.53, "DD-r²SCAN": 0.54, "HISS": 0.55, "r²SCAN": 0.52}, "absorbed_light_that_frees_the_carrier_eV": {"HSE06": 4.94, "DD-r²SCAN": 5.42, "HISS": 5.7}, "doubts_on_the_cross_section": "In HSE06 the capture releases over three times its relaxation energy, where one vibration gives far too little, and other routes usually take over. An attractive centre often captures much faster through its hydrogen-like states.", "direct_multiphonon_cross_section_at_300_K_cm²": {"HSE06": "under 1e-24", "DD-r²SCAN": "under 1e-24", "HISS": "under 1e-24", "r²SCAN": 1.8e-22}, "in_HSE06": {"coupling_eV_per_u½Å": 0.015, "coupling_taken_at": "Pt_Zr(-1)", "Sommerfeld_factor_at_300_K": 26.0}}, "agreement_between_methods": {"the_level_lies": {"in the gap's upper half": "HSE06, DD-r²SCAN, HISS and r²SCAN"}, "the_lower_barrier_on_the_curves_is": {"the electron's": "HSE06, DD-r²SCAN, HISS and r²SCAN"}, "the_electron's_capture_is": {"inverted": "HSE06, DD-r²SCAN and HISS", "not inverted": "r²SCAN"}, "the_hole's_capture_is": {"inverted": "HSE06, DD-r²SCAN, HISS and r²SCAN"}, "range_of_λ_among_the_hybrids_as_percent_of_its_mean": 8}, "atoms_in_HSE06": {"orbital_that_takes_the_carrier": "By Löwdin's projections at x = 0.5 and one k-point, which can make like atoms differ, it has 64% on Pt1 (mostly d), 10% on O5 (mostly p) and 8% on O6 (mostly p), and 1% on the half of the atoms that is furthest from the defect.", "bonds_and_near_distances_that_change_most_Å_from_-1_to_-2": ["O6–Pt1 2.293 → 2.589", "O5–Pt1 2.283 → 2.558", "Zr1–O6 2.185 → 2.088", "O5–Zr2 2.074 → 1.992", "O7–Zr3 2.299 → 2.380", "Zr4–O5 1.991 → 1.913"], "columns": "atom | place at x = 0, in Å from the defect's middle | move to x = 1, in Å | moments at x = 0 and 1, in μB | Bader charges likewise", "nearest_atoms": ["Pt1 | 0.00 0.00 0.00 | 0.03 0.08 -0.06 | 0.65 0.00 | 1.39 0.97", "O1 | -1.73 0.98 -0.03 | 0.00 0.02 0.00 | 0.01 0.00 | -1.19 -1.21", "O2 | -0.75 -0.87 -1.63 | -0.01 -0.01 0.00 | 0.01 0.00 | -1.18 -1.21", "O3 | 1.63 -1.20 -0.66 | 0.04 0.02 -0.03 | 0.01 0.00 | -1.29 -1.31", "O4 | 0.78 1.21 1.60 | 0.02 0.07 -0.02 | 0.01 0.00 | -1.28 -1.30", "O5 | -1.10 -1.71 1.04 | -0.04 -0.18 0.03 | 0.12 0.00 | -1.23 -1.24", "Zr1 | 2.32 2.43 0.68 | 0.02 0.03 -0.01 | 0.00 0.00 | 2.73 2.73", "Zr2 | -0.35 -2.29 2.88 | -0.03 -0.03 -0.02 | 0.01 0.00 | 2.72 2.71", "Zr3 | 0.51 2.94 -2.38 | 0.00 0.02 -0.01 | 0.01 0.00 | 2.72 2.71", "Zr4 | -2.77 -2.75 0.71 | -0.03 -0.04 0.03 | 0.02 0.00 | 2.71 2.68", "O7 | 1.65 4.01 -0.69 | 0.00 0.12 0.04 | 0.00 0.00 | -1.39 -1.37"]}, "curves_in_HSE06": {"columns": "x | Q in u½Å | the cell's energy in eV above its own minimum, of Pt_Zr(-1) | of Pt_Zr(-2). Brackets mark a point that the curve leaves out, as one charge's electrons are changing their state there or before it, and a dash one that wasn't obtained.", "points": ["-1.76 | -5.00 | (3.934) | –", "-1.02 | -2.89 | (1.382) | (3.288)", "-0.69 | -1.95 | 0.616 | (2.446)", "-0.36 | -1.01 | 0.159 | 1.635", "0.00 | 0.00 | 0.000 | 0.891", "0.25 | 0.71 | 0.070 | 0.494", "0.50 | 1.42 | 0.268 | 0.215", "0.75 | 2.13 | 0.574 | 0.052", "1.00 | 2.84 | 0.971 | 0.000", "1.41 | 3.99 | 1.770 | 0.128", "1.89 | 5.36 | 2.914 | 0.585", "2.39 | 6.78 | 4.293 | 1.405", "2.89 | 8.21 | (5.811) | 2.624"]}, "host_crystal": {"primitive_cell_Å": ["5.1534 0.0000 -0.0098", "0.0000 5.2249 0.0000", "-0.8617 0.0000 5.2606"], "supercell_matrix": [[-1, -2, -1], [1, -2, 1], [-2, 1, 1]], "nearest_image_Å": 12.5, "means_over_directions_in_r²SCAN": {"optical_permittivity": 4.86, "static_permittivity": 20.1, "mean_longitudinal_optical_phonon_meV": 87}, "masses_of_one_band_and_valley_in_HSE06": {"electron": {"density_of_states": 3.1, "harmonic_mean": 1.4}, "hole": {"density_of_states": 3.3, "harmonic_mean": 2.6}}}, "notes_on_the_results": {"notes_with_values_in_HSE06_unless_they_name_another_method": ["Pt_Zr(-1) is never the lowest charge (a negative U), by at least 0.44 eV: 0 and -2 are equal at 2.90 eV from the valence band's edge.", "This Pt_Zr(-2) lies 1.33 eV above the lowest that was found at that charge, and so is metastable. The level between the two charges' lowest states is at 2.45 eV from the valence band's edge."]}, "run_times": ["HSE06 relaxation and search for lower electronic states in our DFT code, 4 runs (144 atoms): 26 to 46 s each on one H100.", "HSE06 in our DFT code: both charges' relaxations, the points of both curves, and the searches for lower electronic states (144 atoms): 229 s on one H100.", "HSE06 relaxation of the perfect supercell, and band edges in the primitive cell, in our DFT code (144 atoms): 16 s on one H200.", "HSE06 electron–phonon couplings with the band edges in our DFT code (144 atoms): 138 s on one H100.", "DD-r²SCAN in our DFT code: both charges' relaxations, the points of both curves, and the searches for lower electronic states (144 atoms): 285 s on one H100.", "DD-r²SCAN relaxation of the perfect supercell, and band edges in the primitive cell, in our DFT code (144 atoms): 15 s on one H200.", "HISS in our DFT code: both charges' relaxations, the points of both curves, and the searches for lower electronic states (144 atoms): 435 s on one H100.", "HISS relaxation of the perfect supercell, and band edges in the primitive cell, in our DFT code (144 atoms): 33 s on one H200.", "r²SCAN in our DFT code: both charges' relaxations, the points of both curves, and the searches for lower electronic states (144 atoms): 1,197 s on 32 vCPUs (AMD EPYC 9755).", "r²SCAN relaxation of the perfect supercell, and band edges in the primitive cell, in our DFT code (144 atoms): 18 s on 32 vCPUs (Intel Xeon)."]}